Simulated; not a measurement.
{"formula": "MnPd3Pt", "space_group": "Cmcm", "property": "plasma frequency and Fermi velocity", "method": {"name": "r²SCAN", "program": "The DFT code and BoltzTraP2 26.3.1", "known_error": "In our tests on 28 metals, its plasma frequencies missed the measured ones by 13% in the median and were mostly too high, most of all in the magnets Fe and FeSn, at 1.7 and 2.6 times the measured."}, "notes": ["BoltzTraP2 interpolated the bands from 4173 irreducible k-points. The sums over the Fermi surface are at 300 K, without spin–orbit coupling. The plasma frequency is Drude's, unscreened. All electrons are taken to have one mean free path λ, which isn't calculated. Correlations that make electrons heavier are left out.", "These are the figures of the magnetic order that is given, and can change much with that order.", "The remaining notes are on the crystal's structure and ground state.", "r²SCAN can give a metal moments that are too large, or that the real one lacks, and can choose the wrong order."], "structure": {"cell": {"a": 4.199, "b": 13.287, "c": 5.395}, "sites": [["Mn", "4c", 0, 0.196, 0.25], ["Pd", "4c", 0, 0.8007, 0.25], ["Pd", "8f", 0, 0.3944, 0.5014], ["Pt", "4c", 0, 0.0039, 0.25]], "relaxed_in": "r²SCAN", "starting_structure": "a calculated one from the Alexandria database"}, "values": {"plasma_frequency_eV": 3.81, "rms_fermi_velocity_1e5_m_per_s": 2.91, "resistivity_times_mean_free_path_1e-16_ohm_m2": 12.6, "lowest_plasma_frequency_eV": 3.27, "highest_plasma_frequency_eV": 4.7, "resistivity_times_mean_free_path_along_best_axis_1e-16_ohm_m2": 8.96, "resistivity_times_mean_free_path_along_worst_axis_1e-16_ohm_m2": 17.3}, "ground_state": {"method": "r²SCAN", "program": "dft", "energy_above_hull_meV_per_atom": 91, "magnetic_order": "antiferromagnetic"}, "notes_on_the_results": {"notes": ["The plasma frequency is 4.70 eV along c, 3.27 along a and 3.27 along b, with a root mean square of 3.81. On their own k-mesh, these sums have 0.99 states per eV and atom at the Fermi level.", "The resistivity times λ is 8.96 × 10⁻¹⁶ Ω m² along c, 14.4 along a and 17.3 along b, with a harmonic mean of 12.6."]}, "run_times": {"this_property": ["r²SCAN single point with band energies, 22 runs (10 atoms, 576 k-points, spin-polarised): from 34 s (bands at 320 k-points) to 2.3 min (bands at 417 k-points) on 16 vCPUs, summing to 34 min.", "BoltzTraP2, band interpolation and Boltzmann transport, 4 runs (10 atoms): from 18 s (16 bands, 99 irreducible k-points) to 41 s (20 bands, 1,546 irreducible k-points) on 4 vCPUs (AMD EPYC), summing to 1.7 min.", "BoltzTraP2, band interpolation and Boltzmann transport (10 atoms, 20 bands, 4,173 irreducible k-points): 65 s on 32 vCPUs (AMD EPYC).", "Together these used 9.7 vCPU-hours."]}}